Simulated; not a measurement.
{"formula": "ZnBe3Te4", "space_group": "P-43m", "property": "point defect", "of": {"defect": "Zn vacancy"}, "method": {"name": "HSE06 supercell at one k-point, with the atoms held where r²SCAN left them after a search in PBEsol, and corrected for its size", "program": "VASP 6.6.1, with our DFT code for the band gap and the permittivities, and pydefect 0.10.1 for the correction", "known_error": "This sort of defect wasn't checked systematically, but donors' levels deeper than 0.1 eV were 0.3 eV from measured ones on average, and anion vacancies' 0.5 eV; it binds localised holes less deeply than our study in r²SCAN, by up to 2 eV in the widest gaps."}, "notes": ["At a charge of 0 or above, the vacancy's holes can bond the anions around it in many ways. So further starting structures brought those anions together, or moved one towards the empty site. The most promising new structures, if any, were also relaxed in r²SCAN, and count where it finds them clearly lower. A still lower one isn't ruled out.", "The remaining notes are on the crystal's structure and ground state.", "The gap in r²SCAN is typically 20 to 30% too narrow, by our tests.", "With spin–orbit coupling a gap in r²SCAN is usually too narrow, so it needn't be nearer the real one than the gap without."], "caution": "Some of these results are doubtful; see the notes after them.", "structure": {"cell": {"a": 5.777}, "sites": [["Zn", "1a", 0, 0, 0], ["Be", "3c", 0, 0.5, 0.5], ["Te", "4e", 0.2595, 0.2595, 0.2595]], "relaxed_in": "r²SCAN", "starting_structure": "a calculated one, made by putting other elements into a structure from the Materials Project or the Crystallography Open Database and relaxing it with the learned potential PET-OMat"}, "values": {"host_band_gap_eV": 2.71, "stable_charges": null, "transition_levels": [{"charges": "+1/-1", "above_valence_band_eV": null, "below_conduction_band_eV": null}, {"charges": "-1/-2", "above_valence_band_eV": 0.73, "below_conduction_band_eV": 1.98}]}, "ground_state": {"method": "r²SCAN", "program": "our DFT code", "energy_above_hull_meV_per_atom": 17, "magnetic_order": "none"}, "notes_on_the_results": {"notes": ["Charges from +4 to −2 were calculated, in a supercell of 48 atoms whose images lie 10.0 Å apart. There, at one mean-value k-point, away from Γ, VASP relaxed 34 defect structures with PBEsol, and then, with r²SCAN, the best at each charge that the defect held. A relaxation stops, often at its first step in the second functional, once it is predicted to gain under 4 meV more in the first or 8 meV in the second, and that gain is counted. One that runs out of steps may have up to 50 meV left. The size correction (after Kumagai and Oba) uses a static permittivity of 8.8.", "VASP then ran HSE06 on five of the defect's structures and on the perfect cell, with the atoms held. Those are the states that were stable in r²SCAN or might become so, and the hybrid hasn't tested any other charge. The valence-band top is the perfect cell's highest level, moved by r²SCAN's step from its k-point to the true top, and the gap of 2.7 eV is HSE06's by our DFT code. These values leave out spin–orbit coupling, which narrows the ground state's gap by 0.28 eV.", "At a charge of 0 it was run only without spin, between two states that have spin. So a lower state there may have been missed, and the level that skips it isn't settled.", "As the Fermi level rises through the gap, the defect's charge seems to go from +1 to −1, then −2. (+1/−1) isn't settled, and came out 0.16 eV above the valence-band top and 2.55 eV below the conduction-band bottom. It takes more than one electron at once, but there the charge 0 lies 0.02 eV higher, so near that a negative U isn't shown. (−1/−2) lies 0.73 eV above the valence-band top and 1.98 eV below the conduction-band bottom.", "Counting from the valence-band top, the study from r²SCAN's energies, in the same gap, has (0/−1) unsettled at 0.18 eV; (−1/−2) at 0.90 eV. That study's energy at a charge of −1 isn't plain r²SCAN's, whose self-interaction tends to spread a carrier. The trapped hole's energy is taken from its orbital, as calculated in the same structure without that carrier.", "At a charge of −2, its 4 nearest Te (at first 2.60 Å away) move about 0.15 Å inwards. At a charge of −1, with one unpaired electron and 47% of the atoms' spin on one Te, its 4 nearest Te (at first 2.60 Å away) move about 0.15 Å inwards. At a charge of +1, with one unpaired electron and 69% of the atoms' spin on two Te, its 4 nearest Te (at first 2.60 Å away) move by 0.2 to 0.4 Å inwards, and two Te have formed a bond of 2.86 Å.", "With self-interaction taken out, the study in r²SCAN traps a hole 0.90 eV from the valence-band top, at a charge of −1. Methods can differ by half an eV or more on such a carrier, even on one structure.", "HSE06 often makes so wide a gap too narrow, by a few tenths of an eV or, in the widest, by over 2 eV, so levels may lie further from one edge or both than is given, and one just inside the true gap may be missed."]}, "run_times": {"this_property": ["Our DFT code, r²SCAN single point (8 atoms, 54 k-points): 6 s on 4 vCPUs (AMD EPYC).", "Our DFT code, HSE06 single point (8 atoms, 54 k-points): 15 s on 16 vCPUs (AMD EPYC).", "Our DFT code, r²SCAN single point with band energies (8 atoms, 5×5×5 k-mesh, bands at 4 k-points): 8 s on 4 vCPUs (AMD EPYC).", "Our DFT code, r²SCAN DFPT Γ-point phonons, permittivity and Born charges with their ground state (8 atoms, 5×5×5 k-mesh, further k-points of its own for the field's response): 18 s on 16 vCPUs (AMD EPYC).", "pydefect, finite-size charge corrections, 46 runs: 1 to 4 s each on 4 vCPUs, summing to 1.7 min.", "Its runs, timed or not, include those on the perfect crystal, and the semilocal search for the defect's structures."]}}